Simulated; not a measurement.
{"material": "Fm-3m Co₂FeAl(100) on I4/mmm Mn₃Ga(001)", "family": "joints between two conductors", "design": {"substrate": "Mn3Ga", "film": "Co2FeAl", "fit": 1}, "method": "One abrupt interface between two stoichiometric slabs in vacuum, at 0 K, with the film strained to the substrate. Indices are on the axes of each space group's standard setting. Each crystal was relaxed beforehand in r²SCAN+rVV10 in VASP. The learned potential PET-MAD ranked its faces and endings, and with D3 chose the arrangement, and but for magnetic metals and some other magnets set the film's thinning and inner displacements and each slab's far face, which DFT holds as they are. r²SCAN+rVV10 in our DFT code (PAW, 480 eV, dipole correction) relaxed up to 6 Å on each side of the interface, and the same atoms of each slab alone, for up to three pairs of endings. The values are those of the pair with the highest work of separation less the cost of its two cuts, which is the potential's less what the bare slabs gain in DFT.", "check_against_measurements": {"summary": "The works were compared with published values for 30 pairs. The 6 pairs of solid elements, whose values rest on estimated surface energies, were 0.27 J/m² off (root mean square), but the 24 of a metal on a carbide, nitride or boride, mostly measured as liquid drops and then raised by 28% (the median by which the solid metals' calculated surface energies exceed their liquids' measured surface tensions), were 1.3 J/m² too high on average, and their differences hardly beat predicting none (1.15 against 1.26 J/m²). The work functions of 41 faces, nearly all of elements, were 0.31 eV off, and 0.11 eV too low on average. Works between other compounds, and the distance, are unchecked. About a fifth of the library was added after this comparison: most of its magnets, ordered alloys and semimetals, every crystal of over 24 atoms, and those with Pr, Nd or a noble gas.", "properties": {"work of separation": {"bar": "missed, with an error in a change of 1.18 J/m², against a bar of 0.45 and 1.44 for predicting no change", "least_change_taken_as_resolved": "1.45 J/m²"}, "contact potential": {"bar": "missed, with an error in a change of 0.41 eV, against a bar of 0.30 and 0.82 for predicting no change", "least_change_taken_as_resolved": "0.45 eV"}}}, "warnings": ["r²SCAN often makes a magnetic metal's moments too large, as it may Mn₃Ga's.", "Only one relative direction of the two magnets' spins was tried, with their net moments parallel.", "Nothing tests how far the two crystals would react in time, or whether this interface could be grown. Other faces, endings or oxygen contents can give very different values."], "substrate": {"formula": "Mn3Ga", "space_group": "I4/mmm", "lattice_lengths_A": [3.802, 3.802, 7.279], "face": "(001)", "cells_in_the_ending": 1, "outer_planes_before_relaxing": "Mn₂, MnGa at 1.8 Å", "on_the_relaxed_bare_face": "each element's outermost atom lies at a depth of 0.0 Å for Mn and 2.0 Å for Ga", "bare_work_function_eV": 4.28}, "film": {"formula": "Co2FeAl", "space_group": "Fm-3m", "lattice_lengths_A": [5.644, 5.644, 5.644], "face": "(100)", "cells_in_the_ending": 1, "outer_planes_before_relaxing": "Co₂, FeAl at 1.4 Å, Co₂ at 2.8 Å", "on_the_relaxed_bare_face": "each element's outermost atom lies at a depth of 0.0 Å for Co, 1.6 Å for Al and 1.6 Å for Fe", "note": "The lattice lengths are the unstrained crystal's, and the bare levels the strained film's.", "bare_work_function_eV": 4.19}, "fit": "1 cell of Co₂FeAl(100) on 1 of Mn₃Ga(001), with [01-1] along [100], in 14.5 Å² and 36 atoms; the film is strained by −4.7% and −4.7% in the plane and +5.2% along its normal", "values": {"work_of_separation_J_per_m2": 5.68, "shortest_distance_across_A": 2.46, "contact_potential_eV": -0.08}, "standard_errors": {}, "definitions": {"work_of_separation_J_per_m2": "The energy to part the interface into two relaxed slabs, with the film still strained.", "shortest_distance_across_A": "The shortest distance between an atom of the substrate and one of the film.", "contact_potential_eV": "The film's work function less the substrate's, on the bare faces that join."}, "search": ["the learned potential PET-MAD, with D3's dispersion, relaxed 32 placings of 4 pairs of endings, and has a work of separation of 6.20 J/m² for this one", "Mn₃Ga ends, before relaxing and in one cell of its face, in Mn₂, MnGa at 1.8 Å", "Co₂FeAl ends, before relaxing and in one cell of its face, in Co₂, FeAl at 1.4 Å, Co₂ at 2.8 Å", "the potential has no spin, and was given V in place of Mn, Ni in place of Co and Cr in place of Fe", "in the search, magnetic Mn₃Ga kept its bulk's structure throughout", "in the search, ferromagnetic Co₂FeAl kept its bulk's structure throughout"], "other_endings": ["in the same DFT with Co₂FeAl ending in FeAl, Co₂ at 1.4 Å, FeAl at 2.8 Å, which ranks 1.23 J/m² behind: contact potential +0.05 eV and work of separation 4.52 J/m², with a bare work function of 4.32 eV for Co₂FeAl and Al–Mn nearest across (its joined cell's furthest atom, of Al, moved 0.05 Å)", "in the same DFT with Mn₃Ga ending in MnGa, Mn₂ at 1.8 Å and Co₂FeAl ending in FeAl, Co₂ at 1.4 Å, FeAl at 2.8 Å, which ranks 2.63 J/m² behind: contact potential −0.02 eV and work of separation 3.15 J/m², with a bare work function of 4.35 eV for Mn₃Ga, a bare work function of 4.32 eV for Co₂FeAl and Al–Mn nearest across (its joined cell's furthest atom, of Ga, moved 0.09 Å)"], "bonding": "shortest distance across 2.46 Å (Co–Mn, the film's atom first); contacts within 1.17 times their covalent radii and 0.7 Å of both atoms' shortest: Co–Mn 55.3 per nm² at 2.46–2.47 Å, Fe–Mn 6.9 per nm² at 3.08 Å", "magnetism": ["bulk Mn₃Ga is ferrimagnetic, with 3.7 µB on Mn (opposed) and 2.9 µB on Mn and 2.0 µB for each formula unit, which came lowest from 10 collinear starts in VASP's r²SCAN before it was relaxed, by 82 meV for each magnetic atom; longer and non-collinear orders weren't tried, and the real crystal's may differ", "in our DFT code's spheres, which differ from VASP's, its magnetic atoms nearest the interface have 3.3 µB on Mn, against 4.0 µB on Mn at the bare face; inside the slab they have 2.9 to 3.6 µB on Mn", "with spins started as in the bulk, the joined cell has 34.5 µB, and its parts 37.7"], "moments_of_the_structures_atoms_bohr_magnetons": [-3.95, 0.06, 2.81, 2.8, -3.58, -0.08, 2.91, 2.91, -3.62, -0.08, 2.75, 2.75, -3.65, -0.08, 3.29, 3.26, 3.08, -0.09, 1.41, 1.41, 2.88, -0.08, 1.32, 1.32, 2.88, -0.08, 1.3, 1.28, 2.89, -0.08, 1.27, 1.32, 2.86, -0.1, 1.6, 1.44], "structure": {"cell_A": [[3.802, 0.0, 0.0], [0.0, 3.802, 0.0], [0.0, 0.0, 40.96]], "symbols": "Mn Ga Mn Mn Mn Ga Mn Mn Mn Ga Mn Mn Mn Ga Mn Mn Fe Al Co Co Fe Al Co Co Fe Al Co Co Fe Al Co Co Fe Al Co Co", "substrate_atoms": 16, "positions_from_the_learned_potential_A": [[0.0, 0.0, 6.57], [1.9, 1.9, 6.57], [0.0, 1.9, 8.39], [1.9, 0.0, 8.39], [1.9, 1.9, 10.21], [0.0, 0.0, 10.21], [1.9, 0.0, 12.03], [0.0, 1.9, 12.03], [0.0, 0.0, 13.85], [1.9, 1.9, 13.85], [0.0, 1.9, 15.67], [1.9, 0.0, 15.67], [1.9, 1.9, 17.49], [0.0, 0.0, 17.49], [1.9, 0.0, 19.31], [0.0, 1.9, 19.31], [1.9, 0.0, 34.39], [3.8, 1.91, 34.39], [1.9, 1.91, 32.9], [3.8, 0.0, 32.9], [3.8, 1.91, 31.42], [1.9, 0.0, 31.42], [3.8, 0.0, 29.93], [1.9, 1.91, 29.93], [1.9, 0.0, 28.45], [3.8, 1.91, 28.45], [1.9, 1.91, 26.97], [3.8, 0.0, 26.97], [3.8, 1.91, 25.48], [1.9, 0.0, 25.48], [3.8, 0.0, 24.0], [1.9, 1.91, 24.0], [1.9, 0.0, 22.51], [3.8, 1.91, 22.51], [1.9, 1.91, 21.03], [3.8, 0.0, 21.03]], "relaxed_positions_A": [[0.0, 0.0, 6.57], [1.9, 1.9, 6.57], [0.0, 1.9, 8.39], [1.9, 0.0, 8.39], [1.9, 1.9, 10.21], [0.0, 0.0, 10.21], [1.9, 0.0, 12.03], [0.0, 1.9, 12.03], [0.0, 0.0, 13.85], [1.9, 1.9, 13.85], [-0.0, 1.9, 15.67], [1.9, 0.0, 15.67], [1.9, 1.9, 17.52], [-0.0, 0.0, 17.43], [1.9, 0.0, 19.35], [-0.0, 1.9, 19.36], [1.9, 0.0, 34.36], [3.8, 1.9, 34.36], [1.9, 1.9, 32.87], [3.8, 0.0, 32.87], [3.8, 1.9, 31.39], [1.9, 0.0, 31.39], [3.8, 0.0, 29.9], [1.9, 1.9, 29.9], [1.9, 0.0, 28.42], [3.8, 1.9, 28.42], [1.9, 1.9, 26.93], [3.8, 0.0, 26.93], [3.8, 1.9, 25.44], [1.9, 0.0, 25.45], [3.8, 0.0, 23.94], [1.9, 1.9, 23.94], [1.9, 0.0, 22.44], [3.8, 1.9, 22.44], [1.9, 1.9, 20.92], [3.8, 0.0, 20.93]], "largest_force_eV_per_A": 0.055}, "run_times": ["structure search with the learned potential PET-MAD and D3 (36 atoms): 80 s on 16 vCPUs (AMD EPYC).", "r²SCAN+rVV10 relaxation of a slab in our DFT code, 6 runs (16 to 36 atoms): 33 to 177 s each on 16 vCPUs (AMD EPYC, Intel Xeon).", "r²SCAN+rVV10 single point of a slab in our DFT code, 6 runs (16 to 36 atoms): 27 to 312 s each on 16 vCPUs (AMD EPYC, Intel Xeon).", "r²SCAN+rVV10 single point of a slab in our DFT code (36 atoms): 828 s on 16 vCPUs (Intel Xeon).", "r²SCAN+rVV10 relaxation of a slab in our DFT code (36 atoms): 1,296 s on 16 vCPUs (Intel Xeon)."]}